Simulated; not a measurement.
{"formula": "V2Cr3Si3", "space_group": "Ibam", "property": "plasma frequency and Fermi velocity", "method": {"name": "r²SCAN", "program": "The DFT code and BoltzTraP2 26.3.1", "known_error": "In our tests on 28 metals, its plasma frequencies missed the measured ones by 13% in the median and were mostly too high, most of all in the magnets Fe and FeSn, at 1.7 and 2.6 times the measured."}, "notes": ["BoltzTraP2 interpolated the bands from 768 irreducible k-points. The sums over the Fermi surface are at 300 K, without spin–orbit coupling. The plasma frequency is Drude's, unscreened. All electrons are taken to have one mean free path λ, which isn't calculated. Correlations that make electrons heavier are left out.", "These are the figures of the magnetic order that is given, and can change much with that order.", "The remaining notes are on the crystal's structure and ground state.", "r²SCAN puts the magnetic metals Cr, Fe and Co too low in energy beside many of their compounds, so one that has been made can seem unstable, most of all where that element is among its competing phases.", "r²SCAN can give a metal moments that are too large, or that the real one lacks, and can choose the wrong order."], "caution": "The crystal's structure or ground state is in some doubt; see the notes after the results.", "values": {"plasma_frequency_eV": 1.42, "rms_fermi_velocity_1e5_m_per_s": 1.29, "resistivity_times_mean_free_path_1e-16_ohm_m2": 34.5, "lowest_plasma_frequency_eV": 1.35, "highest_plasma_frequency_eV": 1.51, "resistivity_times_mean_free_path_along_best_axis_1e-16_ohm_m2": 33.3, "resistivity_times_mean_free_path_along_worst_axis_1e-16_ohm_m2": 36.4}, "structure": {"cell": {"a": 9.325, "b": 9.311, "c": 4.683}, "sites": [["V", "8j", 0.223, 0.4247, 0], ["Cr", "4a", 0, 0, 0.25], ["Cr", "8j", 0.0744, 0.7267, 0], ["Si", "4b", 0.5, 0, 0.25], ["Si", "8j", 0.1683, 0.1653, 0]], "relaxed_in": "r²SCAN", "starting_structure": "a calculated one from the Materials Project"}, "ground_state": {"method": "r²SCAN", "program": "dft", "energy_above_hull_meV_per_atom": 15, "magnetic_order": "antiferromagnetic"}, "notes_on_the_results": {"notes": ["The plasma frequency is 1.51 eV along c, 1.40 along a and 1.35 along b, with a root mean square of 1.42. On their own k-mesh, these sums have 0.59 states per eV and atom at the Fermi level.", "The resistivity times λ is 33.3 × 10⁻¹⁶ Ω m² along a, 33.9 along c and 36.4 along b, with a harmonic mean of 34.5.", "The remaining notes are on the crystal's structure and ground state.", "In its magnetic order, a distortion shifts atoms by up to 0.03 Å, which is averaged out in the structure that is given."]}, "run_times": {"this_property": ["r²SCAN single point with band energies, 6 runs (16 atoms, 540 k-points, spin-polarised): from 95 s (bands at 275 k-points) to 2.6 min (bands at 320 k-points) on 16 vCPUs (AMD EPYC), summing to 12 min.", "BoltzTraP2, band interpolation and Boltzmann transport, 3 runs (16 atoms, 16 bands): from 5 s (104 irreducible k-points) to 10 s (768 irreducible k-points) on 4 vCPUs (AMD EPYC), summing to 21 s.", "Together these used 3.2 vCPU-hours."]}}